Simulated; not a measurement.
{"formula": "Gd2Pd2Cd", "space_group": "P4/mbm", "property": "magnetic ground state among collinear orders", "method": {"name": "r²SCAN", "program": "dft", "known_error": "On compounds whose moments are Gd's in our tests, it told rightly whether a magnet has a net moment or is an antiferromagnet in 74 of 88, and gave a net moment to 14 of the 68 antiferromagnets. Its competing phases and elements may have used one too. Put on one zero, their energies agreed within 0.13 meV per atom in nine of ten, but about one magnetic run in fifty ended in another state."}, "notes": ["The moments are spins alone, and a site's is that within a sphere whose radius is about 0.4 of its atom's shortest bond.", "r²SCAN can choose the wrong magnetic order in a metal."], "caution": "Some of these results are doubtful; see the notes after them.", "values": {"magnetic_order": "antiferromagnetic", "kind_of_order_is_decided_in_this_method": true, "net_moment_μB_per_formula_unit": 0.0, "site_moments_μB": {"Gd": [7.1, -7.1]}, "list_of_orders": [{"order": "the ground state's order (spins opposed in all of the Gd–Gd pairs at 3.76 Å, all at 3.77 Å, half at 4.04 Å and all at 5.72 Å)", "energy_meV_per_magnetic_atom": -10.2}, {"order": "spins opposed in all of the Gd–Gd pairs at 3.76 Å, none at 3.77 Å, half at 4.04 Å and all at 5.72 Å", "energy_meV_per_magnetic_atom": -1.0}, {"order": "parallel spins", "energy_meV_per_magnetic_atom": 0}, {"order": "spins opposed in all of the Gd–Gd pairs at 3.76 Å, none at 3.77 Å, all at 4.04 Å and none at 5.72 Å", "energy_meV_per_magnetic_atom": 1.3}]}, "structure": {"cell": {"a": 7.688, "c": 3.787}, "sites": [["Gd", "4g", 0.1733, 0.6733, 0], ["Pd", "4h", 0.3716, 0.8716, 0.5], ["Cd", "2b", 0, 0, 0.5]], "relaxed_in": "r²SCAN", "starting_structure": "a calculated one from the Materials Project"}, "ground_state": {"method": "r²SCAN", "program": "dft", "energy_above_hull_meV_per_atom": 0}, "notes_on_the_results": {"notes": ["By their coarse meshes of k-points, the list's energies can be several meV off.", "Spins are opposed in all of the Gd–Gd pairs at 3.77 Å and in all at 3.79 Å.", "This is the lowest state found from 11 collinear starts. The list's distances and energies, per Gd, are from rougher runs with fewer k-points, on the structure relaxed from parallel spins. With the two compared states relaxed and with the full k-points, this state lies 12.9 meV per Gd below parallel spins. The list leaves out further states, from +3.0 up."]}}